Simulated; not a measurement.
{"formula": "Rb2S3", "space_group": "Cmc2_1", "property": "lattice thermal conductivity", "of": {"temperature_K": 600}, "method": {"name": "the phonons' Boltzmann equation with three-phonon, four-phonon and isotope scattering, and wave-like tunnelling between branches, on forces from r²SCAN+rVV10", "program": "The DFT code, phono3py 4.13 and FourPhonon 1.3, with our own scripts for the force constants", "known_error": "In our tests near 300 K, some in PBEsol, crystals that were too anharmonic for this method or had imaginary modes came out at 0.3 to 4 times the measured value."}, "notes": ["An element's sites are numbered in the order in which the structure lists them.", "Wavevectors q are in the reciprocal axes of the conventional cell.", "The remaining notes are on the crystal's structure and ground state.", "The gap in r²SCAN+rVV10 is typically 20 to 30% too narrow, by our tests."], "caution": "Some of these results are doubtful; see the notes after them.", "structure": {"cell": {"a": 7.449, "b": 10.387, "c": 7.616}, "sites": [["Rb", "4a", 0, 0.0733, 0], ["Rb", "4a", 0, 0.3957, 0.2258], ["S", "4a", 0, 0.2949, 0.6869], ["S", "8b", 0.2248, 0.3383, 0.8406]], "relaxed_in": "r²SCAN+rVV10", "starting_structure": "a measured one from the Crystallography Open Database"}, "values": {"conductivity_W_per_m_K": null}, "ground_state": {"method": "r²SCAN+rVV10", "program": "dft", "energy_above_hull_meV_per_atom": 0, "magnetic_order": "none"}, "notes_on_the_results": {"notes": ["The conductivity isn't settled, since in displacements as large as thermal motion's at 600 K the cubic forces are 35.1% of the harmonic ones, and we trust force constants of the lattice at rest only up to 30%. The fitted force constants give no imaginary phonon.", "Its phonons' widths are on average 12.9% of their frequencies, where we trust this perturbation theory only up to 8%. Without four-phonon scattering, whose calculated rates are unsure once they are so high, the mean width would be 7.5%. The solution itself came to 0.50 W/(m K), as a mean over directions. That and the figures below may be far off, and count as no values. In our tests, crystals that were too anharmonic mostly came out at 0.4 to 0.9 times their measured conductivities, but CuI at 4 times. The force constants were fitted to the forces in 142 randomly displaced supercells, with Born charges found by perturbation theory with r²SCAN.", "By direction, the solution came to 0.55 W/(m K) along a, 0.54 along b and 0.42 along c.", "The heat capacity is 1.38 MJ/(m³ K). In displacements as large as classical thermal motion's, the cubic forces are 35% of the harmonic ones. The strongest bonds set that figure, which says little of a loosely held atom. Over all the modes, most of which carry little heat, the phonons' widths are on average 12.9% of their frequencies, and would be 7.5% without four-phonon scattering. Four-phonon collisions make 19% of the scattering of those that carry the heat.", "Half of the heat is carried by phonons below 30 cm⁻¹, and nine tenths below 66, in a spectrum that reaches 466 and whose widest gap runs from 247 to 446. Half is carried by free paths of over 6.8 nm, in modes that hold 0.93% of the heat capacity. Half is carried by phonons that are faster than 1.7 km/s, and half by those that live longer than 3.3 ps. These medians follow whichever modes still carry the heat, so more scattering can raise them.", "By frequency, in steps of 10 cm⁻¹ from zero, the shares of the heat are 3, 26, 20, 20, 14, 5, 3, 2 and 2%, with 5% above 90. By branch, counted from the lowest at each wavevector, the first 6 carry 34, 21, 27, 3, 2 and 1%, and the other 24 together 12%.", "These are the 8 modes with the largest shares of the heat on this mesh of 810 wavevectors, each with its number of equivalent wavevectors, its frequency, speed and lifetime, and their joint share: branch 3 at q = (1/9, 0, 0), ×2, 16 cm⁻¹, 3.2 km/s, 18 ps, 3.1%; branch 3 at q = (0, 1/5, 1/9), ×4, 25 cm⁻¹, 3.0 km/s, 8.5 ps, 2.7%; branch 3 at q = (0, 0, 1/9), ×2, 14 cm⁻¹, 2.9 km/s, 18 ps, 2.4%; branch 1 at q = (0, 0, 1/9), ×2, 8 cm⁻¹, 1.7 km/s, 50 ps, 2.3%; branch 1 at q = (1/9, 1/5, 0), ×4, 12 cm⁻¹, 1.7 km/s, 22 ps, 2.2%; branch 3 at q = (0, 1/5, 0), ×2, 19 cm⁻¹, 3.0 km/s, 10 ps, 2.1%; branch 3 at q = (1/9, 0, 1/9), ×4, 23 cm⁻¹, 3.2 km/s, 6.9 ps, 2.1%; branch 3 at q = (1/9, 1/5, 1/9), ×8, 32 cm⁻¹, 3.2 km/s, 3.4 ps, 2.0%. The modes nearest Γ also stand for the longer waves that the mesh misses, so their shares, and those of the lowest frequencies, depend on the mesh. The four-phonon rates are sampled at random, so the lifetime and share of a mode that is scattered mostly that way can be far off.", "It would be 22% higher without four-phonon scattering, the same with one isotope of each element, and the same by relaxation times. Tunnelling between modes gives 32% of it, or 0.16 W/(m K), which is left out of the shares of the heat above. Our own correction for the longest sound waves, which phono3py's mesh samples poorly, gives 9% of the conductivity. In grains of 100 nm, whose walls scatter every phonon, it is 0.46 W/(m K), or 92% as much. That includes 0.16 W/(m K) of tunnelling, which was calculated again with the walls' scattering added to the modes' widths. Of the heat in those grains, tunnelling aside, half is carried below 32 cm⁻¹ and nine tenths below 70, and the lowest three branches carry 79%. With tunnelling, the conductivity within such a grain is 0.51 W/(m K) along a, 0.50 along b and 0.37 along c. Tunnelling isn't calculated again for the mean values without four-phonon scattering and with one isotope of each element, but is held at 0.16 W/(m K).", "By the fitted force constants, the lowest optical mode at Γ is 45 cm⁻¹, with 71% of its kinetic energy on Rb (37% on Rb1 and 34% on Rb2) and 29% on S (20% on S2); and the lowest mode of the waves that double the cell, at q = (1/2, 1/2, 0), is 33 cm⁻¹, with 68% of its kinetic energy on Rb (43% on Rb2 and 26% on Rb1) and 32% on S (22% on S2 and 10% on S1). Under 40 cm⁻¹ the fit can be off by tens of cm⁻¹, and can hide a weak instability. A mode can be low because its atoms are heavy, so these shares needn't show which atom is held most loosely.", "At 600 K its phonons are strongly damped. Heat then also shifts their frequencies, which is left out, and can change the value by a third or more.", "A separate calculation of its harmonic spectrum, by frozen waves, found no imaginary mode at its own wavevectors.", "The remaining notes are on the crystal's structure and ground state.", "Learned potentials relaxed some other structures of this formula and put them higher, and DFT didn't calculate them, so one may still be lower."]}, "run_times": {"this_property": ["Drawing of randomly displaced supercells: 1 s on 4 vCPUs (Intel Xeon).", "r²SCAN+rVV10 single point, 146 runs: from 7 s (30 atoms, 9 k-points) to 32 s (50 atoms, 18 k-points) on 16 vCPUs, summing to 27 min.", "r²SCAN DFPT permittivity and Born charges with their ground state (10 atoms, 60 k-points, further k-points of its own for the field's response): 21 s on 16 vCPUs (AMD EPYC).", "phono3py and FourPhonon, phonon Boltzmann transport with three-phonon scattering and randomly sampled four-phonon processes, after a fit of force constants to given forces (10 atoms, 810 three-phonon q-points): 3.4 min on 16 vCPUs (AMD EPYC).", "Together these used 8.3 vCPU-hours."]}}